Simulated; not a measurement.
{"formula": "Sr2MnGaO5", "space_group": "Ima2", "property": "electric field gradients and quadrupole couplings", "method": {"name": "r²SCAN+U (U = 1.7 eV on Mn)", "program": "dft", "known_error": "In our tests on 74 crystals, none a known magnet or with a U, 83 quadrupole couplings lay typically 10% from the measured ones, but small ones can be far off, and in four salts with nearly degenerate d orbitals Fe's Mössbauer splittings were mostly 1.6 to 3 times too large."}, "notes": ["The gradients are for atoms at rest. Vzz is the tensor's principal value of largest size. A coupling is the size of eQVzz/h, for the isotope's tabulated quadrupole moment Q (Stone, IAEA, INDC(NDS)-0833, 2021). A site's number counts its element's sites in the structure's order.", "The gradients are those of the magnetic state, whose order, uneven filling of the orbitals or slight distortion can give a site a gradient or an asymmetry that the structure's symmetry forbids. Where it makes a site's atoms differ, the largest is given. An NQR line leaves out the hyperfine field of that order, which would split it.", "The remaining notes are on the crystal's structure and ground state.", "In our tests on oxides, the gap in r²SCAN with a U missed measured ones by 0.5 eV on average, and was about as often too wide as too narrow.", "r²SCAN+U can choose the wrong magnetic order, or give one to a crystal that really has none."], "caution": "Some of these results are doubtful; see the notes after them.", "structure": {"cell": {"a": 16.33, "b": 5.498, "c": 5.355}, "sites": [["Sr", "8c", 0.1122, 0.0134, 0], ["Mn", "4a", 0, 0, 0.5027], ["Ga", "4b", 0.25, 0.5695, 0.9601], ["O", "4b", 0.25, 0.6223, 0.6119], ["O", "8c", 0.0049, 0.7484, 0.7517], ["O", "8c", 0.1457, 0.0423, 0.5196]], "relaxed_in": "r²SCAN+U (U = 1.7 eV on Mn)", "starting_structure": "a measured one from the Crystallography Open Database"}, "values": {"sites": {"Sr": {"Vzz_1e21_V_per_m2": -4.08, "asymmetry": 0.71, "isotope": "87Sr", "quadrupole_coupling_size_MHz": 30.1, "highest_NQR_line_MHz": 4.8}, "Mn": {"Vzz_1e21_V_per_m2": -0.74, "asymmetry": 0.06, "isotope": "55Mn", "quadrupole_coupling_size_MHz": 5.87, "highest_NQR_line_MHz": 1.76}, "Ga": {"Vzz_1e21_V_per_m2": -8.69, "asymmetry": 0.3, "Vzz_axis": "along a", "isotope": "69Ga", "quadrupole_coupling_size_MHz": 35.9, "highest_NQR_line_MHz": 18.2}, "O1": {"Vzz_1e21_V_per_m2": 6.97, "asymmetry": 0.9, "isotope": "17O", "quadrupole_coupling_size_MHz": 4.31, "highest_NQR_line_MHz": 1.16}, "O2": {"Vzz_1e21_V_per_m2": 9.16, "asymmetry": 0.4, "isotope": "17O", "quadrupole_coupling_size_MHz": 5.67, "highest_NQR_line_MHz": 1.65}, "O3": {"Vzz_1e21_V_per_m2": 7.98, "asymmetry": 0.13, "isotope": "17O", "quadrupole_coupling_size_MHz": 4.94, "highest_NQR_line_MHz": 1.48}}}, "ground_state": {"method": "r²SCAN+U", "program": "dft", "energy_above_hull_meV_per_atom": 0, "magnetic_order": "antiferromagnetic"}, "notes_on_the_results": {"notes": ["By Löwdin's projections, Ga's p orbital along the axis of Vzz holds 0.47 electrons, and the two across it 0.43 each on average. These counts move charge from anions to cations, so they compare only between sites with like neighbours, and to about 0.03 electron. So small an imbalance says little about the gradient.", "Where the asymmetry is near 1, Vzz's sign and axis say little.", "The remaining notes are on the crystal's structure and ground state.", "Against the structure on which the magnetic orders were first compared, the lowest one's relaxation strains the crystal by up to 2.2% and shifts atoms by up to 0.06 Å.", "The electrons with a U may settle in several states, and this is the lowest that a search found in this cell."]}, "run_times": {"this_property": ["r²SCAN+U single point with electric field gradients (18 atoms, 147 k-points, spin-polarised): 45 s on 16 vCPUs (AMD EPYC).", "r²SCAN+U single point (18 atoms, 147 k-points, spin-polarised): 60 s on 16 vCPUs (Intel Xeon).", "Together these used 28 vCPU-minutes."]}}